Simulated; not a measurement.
{"formula": "SrZnO2", "space_group": "I-42d", "property": "refractive index and optical absorption", "method": {"name": "r²SCAN by independent particles, moved to HSE06's gap, without excitons, local fields, phonons or spin–orbit coupling", "program": "dft", "known_error": "In our tests on 54 crystals with direct gaps over 1.2 eV, it missed the refractive index measured below the gap by 3% on average, while Abbe numbers were about a quarter too high, and absorption near the edge was often only half the measured."}, "notes": ["The onsets share the error of HSE06's gap. In our tests on 31 oxides and halides of Zn, Cd, Ga, In, Ge, Sn or Sb, HSE06's gap was nearly always narrower than the measured one, by 0.55 eV on average.", "The remaining notes are on the crystal's structure and ground state.", "The gap in r²SCAN is typically 20 to 30% too narrow, by our tests."], "values": {"refractive_index_at_long_wavelengths": 1.89, "electronic_permittivity": 3.57, "refractive_index_at_589_nm": 1.93, "refractive_index_at_589_nm_by_polarisation": {"across c": 1.95, "along c": 1.88}, "birefringence_at_long_wavelengths": 0.071, "birefringence_at_589_nm": 0.07, "abbe_number": 31, "onset_of_direct_absorption_at_1_per_μm_eV": 3.65, "onset_above_band_gap_eV": 0.07, "onset_of_direct_absorption_at_10_per_μm_eV": 5.13, "direct_absorption_at_589_nm_per_μm": 0, "efficiency_of_an_ideal_solar_cell_0.5_μm_thick_by_direct_absorption_percent": 0.7}, "structure": {"cell": {"a": 5.712, "c": 6.971}, "sites": [["Sr", "4a", 0, 0, 0], ["Zn", "4b", 0, 0, 0.5], ["O", "8d", 0.3141, 0.25, 0.125]], "relaxed_in": "r²SCAN", "starting_structure": "a calculated one from the Alexandria database"}, "ground_state": {"method": "r²SCAN", "program": "dft", "energy_above_hull_meV_per_atom": 97, "magnetic_order": "none"}, "notes_on_the_results": {"notes": ["Every transition is moved up by 1.05 eV, which makes the least direct gap 3.57 eV, as in HSE06. That is also its band gap.", "The transition across r²SCAN's least direct gap, at Γ, is allowed: its Kane energy 2|p|²/m is 1.23 eV, as a mean over polarisations (0.00 across c and 3.7 along c).", "Some polarisation reaches 1 per μm at 3.58 eV, and at 4.38 eV all of them do, a spread of 0.80 eV. By axis, it is first reached at 4.38 eV across c and 3.58 eV along c.", "Up to 11 eV, the mean ε₂, smoothed by 0.1 eV, has peaks of 4.0 at 7.5 eV, 4.3 at 8.2 eV, 5.2 at 8.8 eV and 3.9 at 9.9 eV.", "The remaining notes are on the crystal's structure and ground state.", "The crystal lies 97 meV per atom above another structure of this formula, a measured one (COD 1540012) in space group Pnma."]}, "run_times": {"this_property": ["HSE06 single point (8 atoms, 5×5×5 k-mesh): 13 s on 16 vCPUs (AMD EPYC).", "r²SCAN single point with independent-particle optics (8 atoms, 144 k-points, 72-point k-mesh for the optics, 69 bands, k·p interpolation between the k-points): 27 s on 4 vCPUs (AMD EPYC).", "r²SCAN single point with independent-particle optics (8 atoms, 144 k-points, 1 k-point for the optics, 24 empty bands): 10 s on 4 vCPUs (AMD EPYC).", "Together these used 5.9 vCPU-minutes."]}}